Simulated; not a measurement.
{"formula": "Ba3Fe2TcO9", "space_group": "P-3m1", "property": "magnetic ground state among collinear orders", "method": {"name": "r²SCAN+U (U = 2.5 eV on Fe)", "program": "dft", "known_error": "On oxides and halides with a U in our tests, it told rightly whether a magnet has a net moment or is an antiferromagnet in 158 of 184, missed measured ordered moments by 0.3 μB on average, and gave an order to 10 of 11 that really have none. Its competing phases and elements may have used any of our builds. Put on one zero, their energies agreed within 0.13 meV per atom in nine of ten, but about one magnetic run in fifty ended in another state."}, "notes": ["The moments are spins alone, and a site's is that within a sphere whose radius is about 0.4 of its atom's shortest bond. That holds only a third to three quarters of a 4d or 5d ion's spin.", "A label such as O2 counts that element's sites, in the structure's order."], "caution": "Some of these results are doubtful; see the notes after them.", "values": {"magnetic_order": "antiferromagnetic", "kind_of_order_is_decided_in_this_method": true, "net_moment_μB_per_formula_unit": 0.0, "site_moments_μB": {"Fe": [3.85, -3.85], "Tc": [0.53, -0.53], "O2": [0.04, -0.04]}, "list_of_orders": [{"order": "the ground state's order (spins opposed in all of the Fe–Fe pairs at 3.91 Å and all of the Fe–Tc pairs at 4.10 Å)", "energy_meV_per_magnetic_atom": -171}, {"order": "spins opposed in all of the Fe–Fe pairs at 3.91 Å and half of the Fe–Tc pairs at 4.10 Å", "energy_meV_per_magnetic_atom": -164}, {"order": "spins opposed in all of the Fe–Fe pairs at 3.91 Å and none of the Fe–Tc pairs at 4.10 Å", "energy_meV_per_magnetic_atom": -149}, {"order": "Fe opposed to Tc (spins opposed in none of the Fe–Fe pairs at 3.91 Å and all of the Fe–Tc pairs at 4.10 Å)", "energy_meV_per_magnetic_atom": -38}, {"order": "parallel spins", "energy_meV_per_magnetic_atom": 0}]}, "structure": {"cell": {"a": 5.687, "c": 7.001}, "sites": [["Ba", "1a", 0, 0, 0], ["Ba", "2d", "1/3", "2/3", 0.3294], ["Fe", "2d", "1/3", "2/3", 0.8512], ["Tc", "1b", 0, 0, 0.5], ["O", "3e", 0.5, 0, 0], ["O", "6i", 0.1599, 0.8401, 0.6581]], "relaxed_in": "r²SCAN+U (U = 2.5 eV on Fe)", "starting_structure": "a calculated one from the Alexandria database"}, "ground_state": {"method": "r²SCAN+U", "program": "dft", "energy_above_hull_meV_per_atom": 0}, "notes_on_the_results": {"notes": ["By their coarse meshes of k-points, the list's energies can be several meV off.", "Spins are opposed in all of the Fe–Fe pairs at 3.89 Å and in all of the Fe–Tc pairs at 4.10 Å. The spins form alternating (001) layers, 2.1 to 2.5 Å apart. The pairs that O bridges at over 140° are Fe–O–Fe at 3.89 Å (180°), all opposed; and Fe–O–Tc at 4.10 Å (177°), all opposed.", "This is the lowest state found from 15 collinear starts. The list's distances and energies, per Fe or Tc atom, are from rougher runs with fewer k-points, on the structure relaxed from parallel spins. With the two compared states relaxed and with the full k-points, this state lies 174 meV per Fe or Tc atom below parallel spins. The list leaves out further states, from −110 up.", "The Tc ions lie on a symmetry axis and, by a rough count from the net moment, may have their d level partly filled. Uniform strains that split it led to no clearly lower state, but no run started from a Jahn–Teller distortion that alternates from ion to ion. So r²SCAN+U could have missed a gap that needs such a distortion, or an order of the orbitals or charges.", "The electrons with a U may settle in several states, and this is the lowest that a search found in this cell.", "The ground state's Fermi level lies about 0.2 eV above a gap of about 1.0 eV, with 2 electrons between them for every 30 atoms.", "The crystal comes out as a metal with its U, which suits insulators: a U favours moments, and an order of charges or orbitals that would open a gap can be missed."]}}